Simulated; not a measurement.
{"formula": "Cu3Te4", "space_group": "C2/m", "property": "relaxed structure and formation energy", "method": {"name": "r²SCAN", "program": "dft", "known_error": "On compounds other than oxides and halides in our tests, it missed measured formation enthalpies by 0.06 eV per atom and volumes by 1.6% on average. Its competing phases and elements may have used any of our builds. Put on one zero, their energies agreed within 0.13 meV per atom in nine of ten, but about one magnetic run in fifty ended in another state."}, "notes": ["A learned potential took the relaxation's first steps, and DFT finished it. No distortion of lower symmetry was looked for, except any that an order of spins or orbitals brings, so the crystal may be unstable against one.", "The values with spin–orbit coupling rest on a further run, with no atom moved. All the others leave it out.", "The hull is built from a list of measured and predicted phases of these elements, in the same method. Most of those were relaxed by a learned potential and then loosely by DFT, which in a few left the potential's cell as it was.", "In our tests the cohesive energies of 22 transition metals missed by 0.4 eV per atom on average, and a compound carries its elements' errors in proportion.", "The states at the Fermi level are averaged over about 0.1 eV.", "A label such as Cu1 counts that element's sites, in the structure's order.", "The formation energy is relative to fcc Cu and trigonal Te."], "structure": {"cell": {"a": 12.642, "b": 4.131, "c": 7.121, "beta": 123.57}, "sites": [["Cu", "2a", 0, 0, 0], ["Cu", "4i", 0.2516, 0, 0.2601], ["Te", "4i", 0.1195, 0, 0.4665], ["Te", "4i", 0.3772, 0, 0.0474]], "relaxed_in": "r²SCAN", "before_relaxation": {"source": "a calculated one from the Open Quantum Materials Database", "space_group": "C2/m", "cell": {"a": 12.695, "b": 4.149, "c": 7.133, "beta": 124.01}, "sites": [["Cu", "2a", 0, 0, 0], ["Cu", "4i", 0.2525, 0, 0.2631], ["Te", "4i", 0.1171, 0, 0.4645], ["Te", "4i", 0.3757, 0, 0.046]]}}, "values": {"formation_energy_eV_per_atom": 0.022, "energy_above_hull_meV_per_atom": 100, "cohesive_energy_eV_per_atom": 2.94, "band_gap_eV": 0.0, "states_at_fermi_level_per_eV_per_atom": 0.52, "unenhanced_sommerfeld_coefficient_mJ_per_K2_per_mol_of_atoms": 1.23, "density_g_per_cm3": 7.51, "volume_Å3_per_atom": 22.14, "magnetic_order": "none", "formation_energy_with_spin_orbit_eV_per_atom": 0.023, "band_gap_with_spin_orbit_eV": 0.0, "states_at_fermi_level_with_spin_orbit_per_eV_per_atom": 0.51, "dimensions_of_bonding": 3, "is_polar": false, "nearest_neighbours_Å": {"Cu–Cu": 2.65, "Cu–Te": 2.68}, "neighbours": {"Cu1": "2 Cu at 2.65 Å and 6 Te (4 at 2.71 and 2 at 2.79 Å) [CuTe₆ octahedron, angles 80 to 100°]", "Cu2": "1 Cu at 2.65 Å and 6 Te at 2.68 to 2.79 Å [CuTe₆ octahedron, angles 80 to 101°]", "Te1": "4 Cu (2 at 2.68, 1 at 2.77 and 1 at 2.79 Å)", "Te2": "5 Cu (2 at 2.71, 1 at 2.73 and 2 at 2.79 Å)"}, "lowest_mixture_of_other_formulas": [{"formula": "CuTe", "space_group": "C2/m", "share_of_atoms": 0.857, "formation_energy_eV_per_atom": -0.091, "structure_is_from": "our own calculations"}, {"formula": "Te", "share_of_atoms": 0.143}], "energy_above_that_mixture_meV_per_atom": 100}, "notes_on_the_results": {"notes": ["Through its 6 Te, Cu1 shares faces with 2 Cu, edges with 2 Cu, and corners with 12 Cu (Cu–Te–Cu 125 to 128°). Through its 6 Te, Cu2 shares a face with 1 Cu, edges with 6 Cu, and corners with 6 Cu (Cu–Te–Cu 125 to 128°).", "Another structure of this formula, one from Alexandria in space group C2/m too but with its atoms arranged differently, lies 45 meV per atom below the crystal. That structure has a formation energy of −0.022 eV per atom and 25.6 Å³ per atom, and is listed with 7 atoms in its primitive cell. On its own mesh of k-points, that structure's gap is zero in r²SCAN.", "The CuTe in the mixture lies 12 meV per atom below a measured form, which is in space group Pmmn (COD 1526237).", "No lower state came from starting with parallel or opposed spins."]}, "run_times": {"relaxation_and_ground_state": ["The learned potential PET-MAD, first guess at the structure, which DFT may not use (7 atoms): 13 s on 4 vCPUs (AMD EPYC).", "r²SCAN single point, 9 runs (7 atoms): from 8 s (225 k-points, light settings) to 45 s (225 k-points, spin-polarised, light settings) on 4 vCPUs, summing to 3.2 min.", "r²SCAN single point, 4 runs: from 11 s (7 atoms, 576 k-points) to 19 s (14 atoms, 120 k-points, spin-polarised, light settings) on 16 vCPUs (Intel Xeon), summing to 66 s.", "r²SCAN relaxation, 2 runs (7 atoms): 16 s (270 k-points, 6 steps) and 18 s (576 k-points, 5 steps) on 16 vCPUs.", "r²SCAN single point with band energies (7 atoms, 288 k-points, bands at 418 k-points): 29 s on 16 vCPUs (Intel Xeon).", "r²SCAN single point with density of states (7 atoms, 135 k-points, 1,080-point k-mesh for the density of states): 25 s on 16 vCPUs (Intel Xeon).", "r²SCAN+SOC single point with density of states (7 atoms, 135 k-points, 1,080-point k-mesh for the density of states): 37 s on 16 vCPUs (Intel Xeon).", "Together these used 65 vCPU-minutes."]}}